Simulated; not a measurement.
{"formula": "PrBr2", "space_group": "R3m", "property": "magnetic ground state among collinear orders", "method": {"name": "r²SCAN+rVV10", "program": "our DFT code", "known_error": "On insulators without a U in our tests, it told rightly whether a magnet has a net moment or is an antiferromagnet in 124 of 135, missed measured ordered moments by 0.4 μB on average, and gave an order to 9 of 22 that really have none. Its competing phases and elements may have used any of our builds. Put on one zero, their energies agreed within 0.13 meV per atom in nine of ten, but about one magnetic run in fifty ended in another state."}, "notes": ["The moments are spins alone, and a site's is that within a sphere whose radius is about 0.4 of its atom's shortest bond.", "Pr is calculated as trivalent, with its 4f electrons held in the core, so their moment and levels are left out. Its PAW file is pslibrary's, regenerated with an added f projector that was set by agreement with VASP."], "caution": "Some of these results are doubtful; see the notes after them.", "structure": {"cell": {"a": 4.011, "c": 20.893}, "sites": [["Pr", "3a", 0, 0, 0], ["Br", "3a", 0, 0, 0.2411], ["Br", "3a", 0, 0, 0.4256]], "relaxed_in": "r²SCAN+rVV10", "starting_structure": "a calculated one from the Open Quantum Materials Database"}, "values": {"magnetic_order_without_4f_moments": "ferromagnetic", "kind_of_order_is_decided_in_this_method": false, "net_moment_without_4f_moments_μB_per_formula_unit": 1.0, "magnetisation_without_4f_moments_T": 0.12, "site_moments_without_4f_moments_μB": {"Pr": 0.34}, "list_of_orders": [{"order": "parallel spins", "energy_meV_per_magnetic_atom": 0}, {"order": "spins opposed in none of the Pr–Pr pairs at 6.95 Å and all at 7.34 Å", "energy_meV_per_magnetic_atom": 0.1}, {"order": "spins opposed in all of the Pr–Pr pairs at 6.95 Å and all at 7.34 Å (0.3 μB on only half of the Pr)", "energy_meV_per_magnetic_atom": 6.7}, {"order": "no moments", "energy_meV_per_magnetic_atom": 253}]}, "ground_state": {"method": "r²SCAN+rVV10", "program": "our DFT code", "energy_above_hull_meV_per_atom": 2}, "notes_on_the_results": {"notes": ["By their coarse meshes of k-points, the list's energies can be several meV off.", "Its only moments lie outside the 4f shells of Pr. The real crystal's order would be set by the 4f moments, which are left out.", "The magnetic order is undecided, since the lowest states are too close to rank with confidence. One of them has opposed spins and no net moment, and the values are for another.", "This is the lowest state found from 11 collinear starts. The list's distances and energies, per Pr, are from rougher runs with fewer k-points, on the structure relaxed from parallel spins. With the two compared states relaxed and with the full k-points, the best other state lies 0.1 meV per Pr higher. The gap depends on the order: in r²SCAN+rVV10 and on the same k-points, another state, with opposed spins and no net moment, has a gap that is 0.23 eV wider. In the list, the state at +253 is a metal.", "In r²SCAN+rVV10, a gap as narrow as this crystal's is often half the real one, or less."]}}